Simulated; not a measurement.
{"step": "SiCl2CH3* → CH3* + SiCl2*", "face": "CoSi(100)", "about": "Part of a network of reactions for the thermal atomic layer deposition of CoSi on itself. The slab was cut from the crystal at rev-vdW-DF2's lattice (a = 4.419 Å), and is 7.5 Å thick, with its lowest 50% of atoms held and Co and Si outermost. In rev-vdW-DF2 it had the lowest surface energy, by only 1 to 3%, of 29 endings of 6 low-index faces that aren't polar, each in its smallest cell, at chemical potentials midway between those of the film's equilibria with its two neighbouring solids. In rev-vdW-DF2's tests of this slab with Cl, CO and an adatom, a finer k-mesh than the energies' moved an energy of adsorption by up to 0.008 eV (0.5%), a wider cell (where the site was the same) by 0.005 eV (0.3%), and more held layers by 0.01 eV (0.7%), where the percentages are of those energies' mean size. The clean slab has no moment in rev-vdW-DF2, but r²SCAN+rVV10 has a magnetic state that is 20 meV an atom lower, which isn't used.", "method": "Plane-wave PAW DFT in our DFT code. rev-vdW-DF2 made the structures and vibrations, from starts that learned potentials proposed, and r²SCAN+rVV10, optB88-vdW and RPBE are single points on those structures. optB88-vdW is close kin to rev-vdW-DF2, so their agreement shows little, and RPBE has no dispersion, so it binds large fragments too weakly. A star marks what is adsorbed. Each fragment is alone in its cell on a clean face, where a film that grows is crowded and rough. Energies are electronic, with no zero-point energy unless they say so. The slab is Co48Si48, with its lowest 48 atoms held, in a cell of 1.17 nm² by 25 Å, with a dipole correction. Its k-mesh is 2×2 shifted for structures and 3×3 for energies, which are extrapolated from a Gaussian smearing of 0.2 eV. Each energy had a search for lower electronic states. rev-vdW-DF2's also tested for a magnet, and the other methods have spin only where it found one. Wavenumbers are with the slab held still, so by the reduced mass the stretch of a bond to one of its atoms is too low, by up to about half where that atom is much the lighter. Reactants and products are each at their lowest found, and apart, from runs that aren't among those timed here. Atoms count as bonded within 1.22 times the sum of their covalent radii plus 0.1 Å, and hollows of different stacking aren't told apart.", "search": "The learned potential PET-MAD began 18 scans and 40 guesses with the bonds half made, and refined the lowest, which it also tried at 24 other places. Another learned potential climbed from 32 copies of the lowest tops. DFT tried 3 of the lowest paths, and a lower one may exist. Moves between sites and conformers are taken to be faster than the step. One calculator jumped between all these structures, which is the likely cause of any warning on its trajectory's energy.", "known_errors": ["Against 15 barriers of small molecules on Ru, Rh, Ir and NiAl, derived from measurements (three are those of functionals that match molecular beams, one of them RPBE), the mean absolute error was 0.41 eV (46% of the mean size) in rev-vdW-DF2, 0.50 (55%) in r²SCAN+rVV10, 0.35 (39%) in optB88-vdW and 0.16 (18%) in RPBE. On average rev-vdW-DF2 put the 7 from the gas 0.56 eV (77%) too low, the 5 splittings on the surface 0.29 eV (31%) too low and the 3 recombinations 0.28 eV (22%) too high. In rev-vdW-DF2, 29 differences between them of over 0.2 eV (0.87 on average) were 58% off, and 86% had the right sign. So rev-vdW-DF2 missed our pass mark (0.2 eV and 25%, with differences under 50% off and 85% right in sign). RPBE met it. Trends between faces are barely tested. No measured case had a halogen, a precursor or a large ligand, or was on Mo or a silicide.", "A random 162 steps were searched again on PET-MAD alone, about three times as hard and from another seed. In rev-vdW-DF2 its top was over 0.1 eV lower (about 14% of a typical barrier) in 24, and that much higher in 11. Only 10 of the lower ones were converged saddles that lead to the products, and those were at most 0.5 eV lower.", "As a test of the program alone, VASP made r²SCAN+rVV10 single points on the same structures for 1099 steps of smaller fragments without spin. Its barriers differed from our DFT code's by a mean 0.004 eV (0.6% of their mean size), and by at most 0.03."], "outcome": "The top is a saddle that was converged on DFT's forces, with a negative curvature along its mode. DFT relaxations from its two sides gave the structures before and after it. Those could stop at 0.05 eV/Å, so either may be a shelf and no true minimum.", "top_above_the_reactants_eV": {"rev-vdW-DF2": 0.93, "r²SCAN+rVV10": 0.88, "optB88-vdW": 1.08, "RPBE": 1.14, "range": "0.26 eV, 26% of their mean size (0.20 eV without RPBE)"}, "reaction_energy_eV": {"rev-vdW-DF2": 0.4, "r²SCAN+rVV10": 0.23, "optB88-vdW": 0.55, "RPBE": 0.58, "range": "0.35 eV, 80% of their mean size (0.32 eV without RPBE)", "signs": "agree"}, "rates": {"about": "By transition-state theory, at kT/h over the highest in free energy of the top and the two sides, with no tunnelling, diffusion or count of equivalent paths. Where two fragments meet, a constant is per site, and is to be multiplied by both coverages. The adsorbate's atoms vibrate harmonically on a rigid slab, with imaginary modes and those under 50 cm⁻¹ raised to that, which understates the entropy of what is loosely bound.", "°C": [200, 300, 400], "forward": {"rev-vdW-DF2_zero_point_change_to_the_top_eV": -0.03, "rev-vdW-DF2_prefactor_over_the_top_at_300_°C_per_s": "2.8e+12", "log10_rate_constant_per_s": {"rev-vdW-DF2": [2.9, 4.6, 5.8], "r²SCAN+rVV10": [3.4, 5.0, 6.1], "optB88-vdW": [1.2, 3.2, 4.6], "RPBE": [0.6, 2.7, 4.1], "range": [2.8, 2.3, 2.0], "range_without_RPBE": [2.2, 1.8, 1.5]}}, "backward": {"rev-vdW-DF2_zero_point_change_to_the_top_eV": 0.0, "rev-vdW-DF2_prefactor_over_the_top_at_300_°C_per_s": "7.3e+12", "log10_rate_constant_per_s": {"rev-vdW-DF2": [7.2, 8.2, 8.9], "r²SCAN+rVV10": [5.9, 7.1, 8.0], "optB88-vdW": [7.1, 8.2, 8.9], "RPBE": [6.8, 7.9, 8.7], "range": [1.3, 1.1, 0.9], "range_without_RPBE": [1.3, 1.1, 0.9]}}}, "in_rev-vdW-DF2": {"apart": {"SiCl2CH3*": "Si to 1 Co; Cl to 1 Co", "CH3*": "C to 1 Co and 1 Si; H to 1 Co", "SiCl2*": "Cl to 1 Co; Si to 2 Co and 1 Si"}, "along_the_path": {"before": {"eV_against_the_top_on_the_structures_mesh": -0.44, "parting_C1–Si5_Å": 1.9, "bonded": "Si to 2 Co and 2 Si; Cl to 1 Co"}, "top": {"eV_against_the_top_on_the_structures_mesh": 0.0, "parting_C1–Si5_Å": 2.52, "bonded": "C to 1 Co; Si to 2 Co and 3 Si; Cl to 1 Co"}, "after": {"eV_against_the_top_on_the_structures_mesh": -0.06, "parting_C1–Si5_Å": 3.04, "bonded": "C to 1 Co and 1 Si; Si to 2 Co and 3 Si; Cl to 1 Co"}}, "at_the_top": {"bonds_to_the_slab_Å": {"C1–Co(s)": [2.11], "Si5–Co(s)": [2.2, 2.28], "Si5–Si(s)": [2.75, 2.78, 2.86], "Cl6–Co(s)": [2.46]}, "own_bonds_Å": {"C1–H2": 1.1, "C1–H3": 1.1, "C1–H4": 1.1, "Si5–Cl6": 2.27, "Si5–Cl7": 2.08}, "bader_charge_e": -0.18, "bader_charges_e": {"C1": -0.27, "H2": 0.01, "H3": 0.02, "H4": -0.01, "Si5": 1.44, "Cl6": -0.64, "Cl7": -0.72}, "work_function_eV": {"clean": 4.79, "with_it": 4.89}, "d_band_centre_of_the_bonded_atoms_when_clean_eV": -1.15, "largest_move_of_a_slab_atom_Å": 0.23, "wavenumbers_cm-1": "152i 62 73 94 128 133 147 165 220 247 333 387 522 733 751 1211 1386 1415 2893 2949 3033", "structure_Å": "C1 0.00 0.00 2.20; H2 0.56 0.69 2.85; H3 -0.01 -1.00 2.65; H4 -1.03 0.39 2.23; Si5 2.37 -0.12 1.35; Cl6 3.02 1.88 2.18; Cl7 2.92 -1.28 2.99; Co(s) 0.52 -0.15 0.15; Co(s) 3.01 -0.68 -0.76; Si(s) 1.89 1.52 -0.81; Si(s) 4.67 0.82 -0.06; Si(s) 1.42 -2.34 -0.02; Co(s) 3.51 2.91 0.01"}}, "run_times": ["a search for a fragment's poses with the learned potential PET-MAD (103 atoms): 698 s on 16 vCPUs (AMD EPYC).", "a search for a step's saddles with the learned potential PET-MAD (103 atoms): 1,571 s on 16 vCPUs (AMD EPYC).", "rev-vdW-DF2 search for a saddle and its ends in our DFT code, with the learned potential PET-MAD choosing the steps, 2 runs (103 atoms): 496 to 941 s each on 16 vCPUs (AMD EPYC).", "rev-vdW-DF2 relaxation of a slab in our DFT code (96 atoms): 26 s on 16 vCPUs (AMD EPYC).", "rev-vdW-DF2 single point on a slab in our DFT code, with a search for lower electronic states, 3 runs (96 to 103 atoms): 18 to 889 s each on 16 vCPUs (AMD EPYC).", "r²SCAN+rVV10 single point on a slab in our DFT code, with a search for lower electronic states, 2 runs (96 to 103 atoms): 173 to 251 s each on 16 vCPUs (AMD EPYC).", "optB88-vdW single point on a slab in our DFT code, with a search for lower electronic states, 2 runs (96 to 103 atoms): 42 to 73 s each on 16 vCPUs (AMD EPYC).", "RPBE single point on a slab in our DFT code, with a search for lower electronic states, 2 runs (96 to 103 atoms): 36 to 42 s each on 16 vCPUs (AMD EPYC).", "searches for saddles and their ends with a learned potential, and not DFT (103 atoms): 39 s on one shared H100.", "rev-vdW-DF2 force constants of an adsorbate by finite differences in our DFT code, 2 runs (103 atoms): 418 to 509 s each on 16 vCPUs (AMD EPYC)."]}